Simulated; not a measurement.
{"formula": "RbTl3In2Br6", "space_group": "C2/m", "property": "refractive index and optical absorption", "method": {"name": "r²SCAN+rVV10 by independent particles, moved to HSE06's gap, without excitons, local fields, phonons or spin–orbit coupling", "program": "dft", "known_error": "In our tests on 54 crystals with direct gaps over 1.2 eV, it missed the refractive index measured below the gap by 3% on average, while Abbe numbers were about a quarter too high, and absorption near the edge was often only half the measured."}, "notes": ["The onsets share the error of HSE06's gap. In our tests on 150 semiconductors to which it gave 1 to 4 eV, HSE06 missed the measured gap by 0.3 eV on average, and was up to about 1 eV too narrow in ionic ones.", "In our tests on five halides of Tl or Pb, HSE06's gap with the coupling was 0.4 to 1.0 eV narrower than the measured one.", "Coordinates of k are in the reciprocal axes of the conventional cell.", "The remaining notes are on the crystal's structure and ground state.", "Without spin–orbit coupling, the gap in r²SCAN+rVV10 of a halide of Tl or Pb is typically about 10% too narrow.", "With spin–orbit coupling a gap in r²SCAN+rVV10 is usually too narrow, so it needn't be nearer the real one than the gap without."], "caution": "Some of these results are doubtful; see the notes after them.", "values": {"refractive_index_at_long_wavelengths": 2.17, "electronic_permittivity": 4.7, "refractive_index_at_589_nm": 2.32, "birefringence_at_long_wavelengths": 0.002, "birefringence_at_589_nm": 0.005, "abbe_number": null, "onset_of_direct_absorption_at_1_per_μm_eV": 2.7, "onset_above_band_gap_eV": 0.06, "onset_of_direct_absorption_at_10_per_μm_eV": 3.33, "direct_absorption_at_589_nm_per_μm": 0, "efficiency_of_an_ideal_solar_cell_0.5_μm_thick_by_direct_absorption_percent": 8.7}, "structure": {"cell": {"a": 8.116, "b": 14.037, "c": 8.119, "beta": 109.44}, "sites": [["Rb", "2a", 0, 0, 0], ["Tl", "2d", 0, 0.5, 0.5], ["Tl", "4h", 0, 0.1641, 0.5], ["In", "4g", 0, 0.3324, 0], ["Br", "4i", 0.2591, 0, 0.7543], ["Br", "8j", 0.2455, 0.3304, 0.7473]], "relaxed_in": "r²SCAN+rVV10", "starting_structure": "a calculated one from the Alexandria database"}, "ground_state": {"method": "r²SCAN+rVV10", "program": "dft", "energy_above_hull_meV_per_atom": 50, "magnetic_order": "none"}, "notes_on_the_results": {"notes": ["Every transition is moved up by 0.44 eV, which makes the least direct gap 2.65 eV, as in HSE06. That is also its band gap, to within 0.02 eV.", "The transition across r²SCAN+rVV10's least direct gap, at the zone-boundary point k = (0, 1, 0), is allowed: its Kane energy 2|p|²/m is 1.35 eV, as a mean over polarisations.", "The polarisations' onsets lie close together: their spread, from where one reaches 1 per μm to where all do, is 0.04 eV.", "Up to 10 eV, the mean ε₂, smoothed by 0.1 eV, has peaks of 3.5 at 4.2 eV and 9.6 at 5.5 eV.", "The mean index rises by 0.1698 from 656 to 486 nm, for an Abbe number of 7.8, which doesn't count, since the crystal absorbs at or near those wavelengths.", "Sunlight (AM1.5G) offers 4.7 mA/cm² above the band gap of 2.63 eV, of which a film 500 nm thick on a mirror, with no reflection at its front, absorbs 4.0. With only the radiative loss of a perfect absorber with that gap, a film's efficiency would be 8.7%.", "Spin–orbit coupling, which is left out, narrows the least direct gap by 0.13 eV, and may move the onsets by as much."]}, "run_times": {"this_property": ["HSE06 single point with band energies (12 atoms, 3×3×3 k-mesh, bands at 4 k-points): 29 s on 16 vCPUs (Intel Xeon).", "r²SCAN+rVV10 single point with independent-particle optics (12 atoms, 36 k-points, 132 bands, k·p interpolation between the k-points): 94 s on 4 vCPUs (Intel Xeon).", "r²SCAN+rVV10 single point with independent-particle optics (12 atoms, 36 k-points, 1 k-point for the optics, 26 empty bands): 49 s on 4 vCPUs (Intel Xeon).", "Together these used 17 vCPU-minutes."]}}